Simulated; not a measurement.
{"formula": "CsLiSeO4", "space_group": "P31c", "property": "orbital make-up of the electronic states", "method": {"name": "r²SCAN, with Löwdin's projections of the states", "program": "our DFT code", "known_error": "In our tests on 61 crystals, our DFT code and VASP agreed within 0.05 eV on a centre and 1 point on a share nine times in ten, but another choice of orbitals often changes a share by 10 to 60% of itself, and typically moves a centre by 0.1 eV, or by 0.3 for an early metal's d and 0.7 for a metal's p."}, "notes": ["Our DFT code projects the states on free atoms' orbitals, made orthogonal by Löwdin's method, and our own script averages over energy, so counts and shares are approximate.", "A shell's centre is the mean energy of the middle 80% of its filled states, over all its element's atoms, and its marks are the means around their 10% and 90% points. Its count includes its share of the bonds, so a formally empty shell has one too.", "What a shell has below the lowest energy that is counted, as in the 2s bands of N, O and F, is left out, so its count can be short.", "Energies are from the valence-band top, and states are counted down to −12 eV, or −17 for Cs 5p. A shell may have gaps between its marks, so its centre is a mean and needn't be a level. Weight in a distant band can pull a mark far out, and the centre too.", "The shares of the highest filled and the lowest empty state are means over any states that are degenerate with them. Those within 0.3 eV can differ, since a flatter band nearby can outweigh that state.", "The empty d shell of Cs isn't projected on, so the other atoms' shares take in part of that weight.", "These states are calculated without spin–orbit coupling, which would split Cs 5p and Se 4p.", "The remaining notes are on the crystal's structure and ground state.", "The gap in r²SCAN is typically 20 to 30% too narrow, by our tests."], "caution": "Some of these results are doubtful; see the notes after them.", "values": {"filled_shells": {"Cs 5p": {"electrons_per_atom": 6.0, "centre_eV": -5.57, "lower_mark_eV": -5.9, "upper_mark_eV": -4.4}, "Se 4p": {"electrons_per_atom": 1.4, "centre_eV": -4.99, "lower_mark_eV": -5.8, "upper_mark_eV": -3.6}, "O 2p": {"electrons_per_atom": 5.0, "centre_eV": -1.83, "lower_mark_eV": -5.5, "upper_mark_eV": -0.2}}, "shares_within_0.3_eV_of_the_valence_band_top_percent": {"O 2p": 98, "the rest": 2}, "shares_within_0.3_eV_of_the_conduction_band_bottom_percent": {"O 2p": 27, "the rest": 73}, "shares_of_the_highest_filled_state_percent": {"O 2p": 98, "the rest": 2}, "shares_of_the_lowest_empty_state_percent": {"O 2p": 23, "the rest": 77}}, "structure": {"cell": {"a": 5.565, "c": 9.365}, "sites": [["Cs", "2a", 0, 0, 0], ["Li", "2b", "1/3", "2/3", 0.1808], ["Se", "2b", "1/3", "2/3", 0.7941], ["O", "2b", "1/3", "2/3", 0.9697], ["O", "6c", 0.0347, 0.411, 0.7374]], "relaxed_in": "r²SCAN", "starting_structure": "a calculated one, made by putting other elements into a structure from the Materials Project or the Crystallography Open Database and relaxing it with the learned potential PET-OMat"}, "ground_state": {"method": "r²SCAN", "program": "our DFT code", "energy_above_hull_meV_per_atom": 0, "magnetic_order": "none"}, "notes_on_the_results": {"notes": ["The highest energy at which Cs 5p holds most of the states is −5.48 eV, and the next band begins 0.25 eV above that.", "The rest of the states lies in shells that aren't named, such as most elements' outer s, or in no orbital, as between the atoms. At the conduction-band bottom it is so large that the named shells are a poor description. Most metals' empty p shells aren't projected on, so their neighbours' counts and shares take in part of that weight."]}, "run_times": {"this_property": ["Our DFT code, r²SCAN single point with density of states (14 atoms, 75 k-points, 864-point k-mesh for the density of states): 14 s on 16 vCPUs (AMD EPYC)."]}}